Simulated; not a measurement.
{"formula": "CaLaIrGe2", "space_group": "C2/m", "property": "orbital make-up of the electronic states", "method": {"name": "r²SCAN, with Löwdin's projections of the states", "program": "our DFT code", "known_error": "In our tests on 61 crystals, our DFT code and VASP agreed within 0.05 eV on a centre and 1 point on a share nine times in ten, but another choice of orbitals often changes a share by 10 to 60% of itself, and typically moves a centre by 0.1 eV, or by 0.3 for an early metal's d and 0.7 for a metal's p."}, "notes": ["Our DFT code projects the states on free atoms' orbitals, made orthogonal by Löwdin's method, and our own script averages over energy, so counts and shares are approximate.", "A shell's centre is the mean energy of the middle 80% of its filled states, over all its element's atoms, and its marks are the means around their 10% and 90% points. Its count includes its share of the bonds, so a formally empty shell has one too.", "Energies are from the Fermi level, and states are counted down to −12 eV, or −17 for La 5d, Ge 4s and Ge 4p. A shell may have gaps between its marks, so its centre is a mean and needn't be a level. Weight in a distant band can pull a mark far out, and the centre too.", "Densities of states are of both spins, and are converged to about 5%, except beside narrow peaks and in dips. Those at the Fermi level are averaged over about 0.1 eV, so beside a steep edge they take in its tail.", "The rest of the states lies in shells that aren't named, such as most elements' outer s, or in no orbital, as between the atoms. Most metals' empty p shells aren't projected on, so their neighbours' counts and shares take in part of that weight.", "The empty d shell of Ca is projected on for the shares, and not for the counts.", "The d shells of Ca and La are wide enough to take in part of the neighbours' states, so their weight in the filled states and at the Fermi level can be too high.", "The f shell of La is empty in the free atom, so its count is mixed in from other states, and its weight in the filled states and at the Fermi level depends much on the projection.", "These states are calculated without spin–orbit coupling, which would split Ir 5d."], "structure": {"cell": {"a": 11.102, "b": 4.339, "c": 10.619, "beta": 117.04}, "sites": [["Ca", "4i", 0.0092, 0, 0.3366], ["La", "4i", 0.1945, 0, 0.1186], ["Ir", "4i", 0.2748, 0, 0.6631], ["Ge", "4i", 0.3321, 0, 0.4474], ["Ge", "4i", 0.4892, 0, 0.1195]], "relaxed_in": "r²SCAN", "starting_structure": "a calculated one, made by putting other elements into a structure from the Materials Project or the Crystallography Open Database and relaxing it with the learned potential PET-OMat"}, "values": {"filled_shells": {"La 5d": {"electrons_per_atom": 2.2, "centre_eV": -2.36, "lower_mark_eV": -7.2, "upper_mark_eV": -0.5}, "La 4f": {"electrons_per_atom": 0.2, "centre_eV": -1.72, "lower_mark_eV": -4.6, "upper_mark_eV": -0.3}, "Ir 5d": {"electrons_per_atom": 8.1, "centre_eV": -2.76, "lower_mark_eV": -4.4, "upper_mark_eV": -1.2}, "Ge 4s": {"electrons_per_atom": 1.5, "centre_eV": -8.6, "lower_mark_eV": -10.0, "upper_mark_eV": -4.4}, "Ge 4p": {"electrons_per_atom": 3.0, "centre_eV": -2.67, "lower_mark_eV": -5.3, "upper_mark_eV": -0.6}}, "states_at_the_fermi_level_per_eV_per_atom": 0.48, "mean_states_per_eV_per_atom_in_ranges_from_the_fermi_level": {"−1.5 to 0 eV": 0.59, "−0.3 to 0 eV": 0.51, "0 to 0.3 eV": 0.57, "0 to 1.5 eV": 0.53}, "shares_at_the_fermi_level_percent": {"Ge 4p": 29, "La 5d": 24, "Ir 5d": 21, "Ca 3d": 13, "La 4f": 2, "Ge 4s": 2, "the rest": 9}, "states_at_the_fermi_level_per_eV_per_atom_of_its_element": {"Ca 3d": 0.32, "La 5d": 0.57, "La 4f": 0.06, "Ir 5d": 0.51, "Ge 4s": 0.024, "Ge 4p": 0.35}}, "ground_state": {"method": "r²SCAN", "program": "our DFT code", "energy_above_hull_meV_per_atom": 56, "magnetic_order": "none"}, "notes_on_the_results": {"notes": ["Within 1.5 eV of the Fermi level the density of states, per eV and atom and averaged over about 0.1 eV, is highest (0.79) at +1.00 eV. It stays above half of that from −0.42 to +1.23 eV. Within 1.5 eV of the Fermi level it is lowest (0.19) at +1.40 eV."]}, "run_times": {"this_property": ["Our DFT code, r²SCAN single point with density of states, 2 runs (10 atoms, 9×9×9 k-mesh, 17×17×17 k-mesh for the density of states): 2.1 to 2.2 min each on 16 vCPUs (AMD EPYC).", "Of these, the runs added for the analysis of the shells (methods run: r²SCAN) used 35 vCPU-minutes.", "Of these, the runs added for the analysis of the Fermi level (methods run: r²SCAN) used 33 vCPU-minutes.", "A calculation may also rest on runs that weren't added for it."]}}